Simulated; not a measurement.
{"formula": "Sc2TeS2", "space_group": "Immm", "property": "point defect", "of": {"defect": "N on Te's site"}, "method": {"name": "HSE06 supercell at one k-point, with the atoms held where r²SCAN+rVV10 left them after a search in PBEsol, and corrected for its size", "program": "VASP 6.6.1, with our DFT code for the band gap and the permittivities, and pydefect 0.10.1 for the correction"}, "notes": ["Charges from +1 to −1 were calculated, in a supercell of 50 atoms whose images lie 10.9 Å apart. There, at one mean-value k-point, away from Γ, VASP relaxed nine defect structures with PBEsol, and then, with r²SCAN+rVV10, the best at each charge that the defect held. A relaxation stops, often at its first step in the second functional, once it is predicted to gain under 4 meV more in the first or 8 meV in the second, and that gain is counted. One that runs out of steps may have up to 50 meV left. The size correction (after Kumagai and Oba) uses a static permittivity of 17 to 24 by axis.", "Only the nearest neighbours are listed, so longer bonds may be left out.", "A shallow level's depth isn't the hybrid's own, since the model takes its mass and permittivity from the study in r²SCAN.", "The remaining notes are on the crystal's structure and ground state.", "Without spin–orbit coupling, a narrow gap in r²SCAN+rVV10 of a compound of Sb, Te, Hg or Tl can be too wide as well as too narrow."], "caution": "Some of these results are doubtful; see the notes after them.", "values": {"host_band_gap_eV": 1.53, "stable_charges": [0, -1], "transition_levels": [{"charges": "0/-1", "above_valence_band_eV": 0.01, "below_conduction_band_eV": 1.52, "kind": "shallow acceptor"}]}, "structure": {"cell": {"a": 3.9, "b": 5.079, "c": 12.531}, "sites": [["Sc", "4i", 0, 0, 0.1707], ["Te", "2b", 0, 0.5, 0.5], ["S", "4j", 0.5, 0, 0.3044]], "relaxed_in": "r²SCAN+rVV10", "starting_structure": "a calculated one, made by putting other elements into a structure from the Materials Project or the Crystallography Open Database and relaxing it with the learned potential PET-OMat"}, "ground_state": {"method": "r²SCAN+rVV10", "program": "our DFT code", "energy_above_hull_meV_per_atom": 25, "magnetic_order": "none"}, "notes_on_the_results": {"notes": ["VASP then ran HSE06 on two of the defect's structures and on the perfect cell, with the atoms held. Those are the states that were stable in r²SCAN or might become so, and the hybrid hasn't tested any other charge. The valence-band top is the perfect cell's highest level, moved by r²SCAN's step from its k-point to the true top, and the gap of 1.5 eV is HSE06's by our DFT code. These values leave out spin–orbit coupling, which narrows the ground state's gap by 0.08 eV.", "As the Fermi level rises through the gap, the defect's charge goes from 0 to −1. (0/−1) is shallow: no deeper state of its hole was found, and a hydrogen-like model with a calculated band mass of 0.3 free-electron masses binds it by roughly 0.011 eV. No positive state was found to be stable in the gap.", "Counting from the valence-band top, the study from r²SCAN+rVV10's energies, in the same gap, has (0/−1) shallow, about 0.011 eV from the valence-band top by a hydrogen-like model.", "At a charge of −1, it has 3 Sc at 2.02 to 2.10 Å, where Te had 4 Sc at 2.89 Å (of which 1 Sc is now 3.68 Å away), and lies 0.6 Å off the site, and 2 Sc atoms have moved 0.9 to 1.0 Å towards the defect's site.", "In HSE06 some of the charge is in a band at a charge of 0, so that state is left out.", "These further numbers aren't settled. A state at a charge of 0 isn't counted, since some of the charge is in a band. If it is counted, then by HSE06's own states, at 0 and −1, (0/−1) lies 0.19 eV inside the valence band. The energy of so spread a hole depends on the cell. At its one k-point, the perfect crystal's highest filled level lies 0.44 eV below the valence-band top, and the hole gains up to 0.11 eV by exchange with itself."], "on_the_method": {"known_error": "Only two deep acceptors' levels were checked, which were 0.06 and 0.13 eV deeper than measured."}}, "run_times": {"this_property": ["Our DFT code, r²SCAN single point, 2 runs (5 atoms): 5 s (72 k-points) and 12 s (320 k-points) on 4 vCPUs (AMD EPYC).", "Our DFT code, r²SCAN single point with band energies, 3 runs (5 atoms, 72 k-points): from 7 s (bands at 12 k-points) to 46 s (bands at 109 k-points) on 4 vCPUs, summing to 61 s.", "Our DFT code, HSE06 single point with band energies (5 atoms, 144 k-points, bands at 6 k-points): 1.8 min on 16 vCPUs (Intel Xeon).", "Our DFT code, r²SCAN single point with band energies (5 atoms, 243 k-points, bands at 4 k-points): 4 s on 4 vCPUs (AMD EPYC 9R45).", "Our DFT code, r²SCAN DFPT Γ-point phonons, permittivity and Born charges with their ground state (5 atoms, 144 k-points, 576-point k-mesh for the density and further k-points of its own for the field's response): 1.9 min on 4 vCPUs (Intel Xeon Platinum 8375C).", "pydefect, finite-size charge corrections, 16 runs: 2 to 5 s each on 4 vCPUs, summing to 48 s.", "Its runs, timed or not, include those on the perfect crystal, and the semilocal search for the defect's structures."]}}